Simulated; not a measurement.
{"formula": "Ba2Sc2O5", "space_group": "Ima2", "property": "orbital make-up of the electronic states", "method": {"name": "r²SCAN, with Löwdin's projections of the states", "program": "our DFT code", "known_error": "In our tests on 61 crystals, our DFT code and VASP agreed within 0.05 eV on a centre and 1 point on a share nine times in ten, but another choice of orbitals often changes a share by 10 to 60% of itself, and typically moves a centre by 0.1 eV, or by 0.3 for an early metal's d and 0.7 for a metal's p."}, "notes": ["Our DFT code projects the states on free atoms' orbitals, made orthogonal by Löwdin's method, and our own script averages over energy, so counts and shares are approximate.", "A shell's centre is the mean energy of the middle 80% of its filled states, over all its element's atoms, and its marks are the means around their 10% and 90% points. Its count includes its share of the bonds, so a formally empty shell has one too.", "What a shell has below the lowest energy that is counted, as in the 2s bands of N, O and F, is left out, so its count can be short.", "Energies are from the valence-band top, and states are counted down to −12 eV, or −17 for Ba 5p. A shell may have gaps between its marks, so its centre is a mean and needn't be a level. Weight in a distant band can pull a mark far out, and the centre too.", "The shares of the highest filled and the lowest empty state are means over any states that are degenerate with them. Those within 0.3 eV can differ, since a flatter band nearby can outweigh that state.", "The empty d shell of Ba is projected on for the shares, and not for the counts.", "The d shells of Ba and Sc are wide enough to take in part of the neighbours' states, so their weight in the filled states can be too high.", "These states are calculated without spin–orbit coupling, which would split Ba 5p.", "The remaining notes are on the crystal's structure and ground state.", "The gap in r²SCAN is typically 20 to 30% too narrow, by our tests."], "caution": "Some of these results are doubtful; see the notes after them.", "structure": {"cell": {"a": 16.311, "b": 6.064, "c": 5.935}, "sites": [["Ba", "8c", 0.109, 0.0136, 0], ["Sc", "4a", 0, 0, 0.497], ["Sc", "4b", 0.25, 0.5676, 0.0267], ["O", "4b", 0.25, 0.6573, 0.3466], ["O", "8c", 0.0076, 0.7469, 0.2489], ["O", "8c", 0.1372, 0.0493, 0.4856]], "relaxed_in": "r²SCAN", "starting_structure": "a calculated one from the Alexandria database"}, "values": {"filled_shells": {"Ba 5p": {"electrons_per_atom": 5.9, "centre_eV": -10.5, "lower_mark_eV": -11.0, "upper_mark_eV": -9.4}, "Sc 3d": {"electrons_per_atom": 1.3, "centre_eV": -2.09, "lower_mark_eV": -3.5, "upper_mark_eV": -1.1}, "O 2p": {"electrons_per_atom": 5.2, "centre_eV": -1.6, "lower_mark_eV": -2.8, "upper_mark_eV": -0.4}}, "shares_within_0.3_eV_of_the_valence_band_top_percent": {"O 2p": 93, "Ba 5d": 2, "Sc 3d": 2, "the rest": 3}, "shares_within_0.3_eV_of_the_conduction_band_bottom_percent": {"Ba 5d": 23, "Sc 3d": 20, "O 2p": 10, "the rest": 48}, "shares_of_the_highest_filled_state_percent": {"O 2p": 96, "Ba 5d": 1, "the rest": 3}, "shares_of_the_lowest_empty_state_percent": {"Ba 5d": 21, "Sc 3d": 19, "O 2p": 8, "the rest": 53}}, "ground_state": {"method": "r²SCAN", "program": "our DFT code", "energy_above_hull_meV_per_atom": 33, "magnetic_order": "none"}, "notes_on_the_results": {"notes": ["The highest energy at which Ba 5p holds most of the states is −10.16 eV, and the next band begins 6.95 eV above that.", "The rest of the states lies in shells that aren't named, such as most elements' outer s, or in no orbital, as between the atoms. At the conduction-band bottom it is so large that the named shells are a poor description. Most metals' empty p shells aren't projected on, so their neighbours' counts and shares take in part of that weight.", "The remaining notes are on the crystal's structure and ground state.", "Another structure of this formula, one from the Materials Project in space group Pbam, lies 15 meV per atom below the crystal."]}, "run_times": {"this_property": ["Our DFT code, r²SCAN single point with density of states, 2 runs (18 atoms, 5×5×5 k-mesh, 10×10×10 k-mesh for the density of states): 65 to 91 s each on 16 vCPUs (AMD EPYC).", "Of these, the runs added for the analysis of the shells (methods run: r²SCAN) used 24 vCPU-minutes.", "Of these, the runs added for the analysis of the band edges (methods run: r²SCAN) used 17 vCPU-minutes.", "A calculation may also rest on runs that weren't added for it."]}}